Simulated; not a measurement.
{"formula": "Tl3TaS4", "space_group": "I-43m", "property": "an insulator's quasiparticle gap, as photoemission measures it", "method": {"name": "a repeat of G₀W₀, starting from the crystal as relaxed in r²SCAN+rVV10", "program": "VASP 6.6.1", "settings": {"start": "r²SCAN"}, "as_run": ["G₀W₀ was repeated only on a coarser k-mesh and with the smaller bases, with no estimate of the repeat's own error. The corrections for finer meshes and for the largest basis are our DFT code's in both results, and are unchecked."], "by_quantity": ["band gap, least direct gap: G₀W₀ from r²SCAN"], "the_first_calculation_in_general": "One step of many-body perturbation theory corrects a starting functional's band edges for screened exchange and correlation. Excitons, phonons and spin–orbit coupling, which usually lower absorption edges, are left out. Started from r²SCAN it averaged 0.1 eV above 24 simple solids' measured gaps, and started from HSE06 0.3, scattering by 0.2. From r²SCAN, shallow filled d levels left gaps too narrow, by 1.4 eV in CuCl and 0.5 in ZnO, probably partly because our basis is incomplete. Our DFT code calculates the quasiparticle levels. Our own scripts extrapolate them in plane waves and k-points, interpolate the corrections onto the crystal's denser bands, and for heavy atoms may estimate spin–orbit coupling from its effect in r²SCAN."}, "notes": ["VASP repeated G₀W₀ from r²SCAN on the ground state's structure, with its own PAW files, on 16 k-points. VASP also repeated the runs that extrapolate the basis, up to a cutoff of 165 eV in the screening, on a coarse mesh. The corrections for finer meshes and higher cutoffs are our DFT code's."], "caution": "Some of these results are doubtful; see the notes after them.", "values": {"band_gap_by_G₀W₀_from_r²SCAN_in_eV": 3.68, "least_direct_gap_by_G₀W₀_from_r²SCAN_in_eV": 3.71, "excess_of_the_least_direct_gap_over_the_band_gap_by_G₀W₀_from_r²SCAN_in_eV": 0.03}, "structure": {"cell": {"a": 7.652}, "sites": [["Tl", "6b", 0, 0.5, 0.5], ["Ta", "2a", 0, 0, 0], ["S", "8c", 0.1718, 0.1718, 0.1718]], "relaxed_in": "r²SCAN+rVV10", "starting_structure": "a measured one from the Crystallography Open Database"}, "notes_on_the_results": {"notes": ["Band gap by G₀W₀: 3.68 eV with VASP's runs in place of those of our DFT code, against 3.65 from our DFT code alone. The least direct gap is 3.71 eV, against 3.67.", "G₀W₀ was repeated only on a coarser k-mesh and with the smaller bases, with no estimate of the repeat's own error. The corrections for finer meshes and for the largest basis are our DFT code's in both results, and are unchecked."]}, "run_times": {"this_calculation": ["VASP, G₀W₀@r²SCAN quasiparticle energies with their ground state, 4 runs (8 atoms): from 3.6 min (2 k-points, 560 bands, 100 eV screening cutoff) to 18 min (16 k-points, 560 bands, 100 eV screening cutoff) on 16 vCPUs (AMD EPYC), summing to 32 min."]}}